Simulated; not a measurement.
{"step": "Co(iPr-dad)2* → Co(CH3CH(CH3)NCHCNCH(CH3)CH3)(iPr-dad)* + H*", "abbreviations": {"iPr-dad": "1,4-diisopropyl-1,4-diazabutadiene, C8H16N2"}, "face": "CoSi₂(110)", "about": "Part of a network of reactions for the thermal atomic layer deposition of CoSi2 on itself. The slab was cut from the crystal at rev-vdW-DF2's lattice (a = 5.349 Å), and is 7.6 Å thick, with its lowest 60% of atoms held and Co and Si outermost. In rev-vdW-DF2 its surface energy is 16% above that of the lowest face that was tried, (111), at chemical potentials midway between those of the film's equilibria with its two neighbouring solids. In rev-vdW-DF2's tests of this slab with Cl, CO and an adatom, a finer k-mesh than the energies' moved an energy of adsorption by up to 0.03 eV (1.8%), a wider cell (where the site was the same) by 0.02 eV (1.3%), and more held layers by 0.03 eV (1.8%), where the percentages are of those energies' mean size.", "method": "Plane-wave PAW DFT in our DFT code. rev-vdW-DF2 made the structures and vibrations, from starts that learned potentials proposed, and r²SCAN+rVV10, optB88-vdW and RPBE are single points on those structures. optB88-vdW is close kin to rev-vdW-DF2, so their agreement shows little, and RPBE has no dispersion, so it binds large fragments too weakly. A star marks what is adsorbed. Each fragment is alone in its cell on a clean face, where a film that grows is crowded and rough. Energies are electronic, with no zero-point energy unless they say so. The slab is Co40Si80, with its lowest 72 atoms held, in a cell of 1.62 nm² by 30 Å, with a dipole correction. Its k-mesh is 2×2 shifted for structures and 2×2 shifted for energies, which are extrapolated from a Gaussian smearing of 0.2 eV. Each energy had a search for lower electronic states. rev-vdW-DF2's also tested for a magnet, and the other methods have spin only where it found one. Wavenumbers are with the slab held still, so by the reduced mass the stretch of a bond to one of its atoms is too low, by up to about half where that atom is much the lighter. Reactants and products are each at their lowest found, and apart, from runs that aren't among those timed here. For a metal complex that any cycle doses, a whole silane, H2, O2, O3 and N2O, that is only among the forms in which it lands from the gas. Free molecules and solids were relaxed in rev-vdW-DF2 too, in cells and meshes of their own, and each method has one cutoff for them and the slab. Atoms count as bonded within 1.22 times the sum of their covalent radii plus 0.1 Å, and hollows of different stacking aren't told apart.", "search": "The learned potential PET-MAD began 18 scans and 40 guesses with the bonds half made, and refined the lowest, which it also tried at 24 other places. Another learned potential climbed from 32 copies of the lowest tops. DFT tried 3 of the lowest paths, and a lower one may exist. Moves between sites and conformers are taken to be faster than the step. One calculator jumped between all these structures, which is the likely cause of any warning on its trajectory's energy.", "known_errors": ["Against 15 barriers of small molecules on Ru, Rh, Ir and NiAl, derived from measurements (three are those of functionals that match molecular beams, one of them RPBE), the mean absolute error was 0.41 eV (46% of the mean size) in rev-vdW-DF2, 0.50 (55%) in r²SCAN+rVV10, 0.35 (39%) in optB88-vdW and 0.16 (18%) in RPBE. On average rev-vdW-DF2 put the 7 from the gas 0.56 eV (77%) too low, the 5 splittings on the surface 0.29 eV (31%) too low and the 3 recombinations 0.28 eV (22%) too high. In rev-vdW-DF2, 29 differences between them of over 0.2 eV (0.87 on average) were 58% off, and 86% had the right sign. So rev-vdW-DF2 missed our pass mark (0.2 eV and 25%, with differences under 50% off and 85% right in sign). RPBE met it. Trends between faces are barely tested. No measured case had a halogen, a precursor or a large ligand, or was on Mo or a silicide.", "In all 26 whole reactions that were checked against tabulated enthalpies (of metal halides, carbonyls and RuO₄), all four methods put the way from the gaseous precursor to the film too far uphill, by a mean 1.6 to 1.9 eV a molecule (47% to 57% of the mean size). Their spread doesn't show this error, and how it's shared among the steps is unknown.", "A random 162 steps were searched again on PET-MAD alone, about three times as hard and from another seed. In rev-vdW-DF2 its top was over 0.1 eV lower (about 14% of a typical barrier) in 24, and that much higher in 11. Only 10 of the lower ones were converged saddles that lead to the products, and those were at most 0.5 eV lower.", "As a test of the program alone, VASP made r²SCAN+rVV10 single points on the same structures for 1099 steps of smaller fragments without spin. Its barriers differed from our DFT code's by a mean 0.004 eV (0.6% of their mean size), and by at most 0.03."], "outcome": "The top is a saddle that was converged on DFT's forces, with a negative curvature along its mode. DFT relaxations from its two sides gave the structures before and after it. Those could stop at 0.05 eV/Å, so either may be a shelf and no true minimum.", "top_above_the_reactants_eV": {"rev-vdW-DF2": 0.91, "r²SCAN+rVV10": 1.43, "optB88-vdW": 0.98, "RPBE": 0.14, "range": "1.29 eV, 149% of their mean size (0.52 eV without RPBE)"}, "top_above_the_free_molecule_eV": {"rev-vdW-DF2": -0.99, "r²SCAN+rVV10": -0.86, "optB88-vdW": -1.08, "RPBE": 1.61, "range": "2.69 eV, 237% of their mean size (0.22 eV without RPBE)", "signs": "differ, but only by RPBE's"}, "reaction_energy_eV": {"rev-vdW-DF2": -1.77, "r²SCAN+rVV10": -1.58, "optB88-vdW": -1.58, "RPBE": -1.65, "range": "0.19 eV, 12% of their mean size (0.19 eV without RPBE)", "signs": "agree"}, "rates": {"about": "By transition-state theory, at kT/h over the highest in free energy of the top and the two sides, with no tunnelling, diffusion or count of equivalent paths. Where two fragments meet, a constant is per site, and is to be multiplied by both coverages. The adsorbate's atoms vibrate harmonically on a rigid slab, with imaginary modes and those under 50 cm⁻¹ raised to that, which understates the entropy of what is loosely bound.", "°C": [200, 300, 400], "forward": {"rev-vdW-DF2_zero_point_change_to_the_top_eV": -0.23, "rev-vdW-DF2_prefactor_over_the_top_at_300_°C_per_s": "3.2e+14", "log10_rate_constant_per_s": {"rev-vdW-DF2": [7.1, 8.5, 9.5], "r²SCAN+rVV10": [1.6, 4.0, 5.6], "optB88-vdW": [6.4, 7.9, 9.0], "RPBE": [13.0, 13.1, 13.1], "range": [11.4, 9.1, 7.5], "range_without_RPBE": [5.5, 4.5, 3.9]}}, "backward": {"rev-vdW-DF2_zero_point_change_to_the_top_eV": -0.05, "rev-vdW-DF2_prefactor_over_the_top_at_300_°C_per_s": "2.1e+13", "log10_rate_constant_per_s": {"rev-vdW-DF2": [-14.7, -9.8, -6.4], "r²SCAN+rVV10": [-18.2, -12.6, -8.8], "optB88-vdW": [-13.4, -8.7, -5.4], "RPBE": [-7.6, -4.2, -1.8], "range": [10.6, 8.4, 7.0], "range_without_RPBE": [4.8, 3.9, 3.4]}}, "from_the_gas": {"about": "Of an ideal gas that is trapped at every collision, and then either leaves or takes this step, on 15 sites a nm².", "collisions_per_site_and_s_at_10_Pa": [4400.0, 4000.0, 3700.0], "log10_chance_per_collision": {"rev-vdW-DF2": [0.0, -0.1, -0.6], "r²SCAN+rVV10": [0.0, -0.4, -1.5], "optB88-vdW": [0.0, 0.0, -0.2], "RPBE": [-27.2, -24.2, -22.1], "range": [27.2, 24.2, 21.9], "range_without_RPBE": [0.0, 0.4, 1.3]}}}, "in_rev-vdW-DF2": {"apart": {"Co(iPr-dad)2*": "N to 1 Si (×2); C to 1 Co (×2)", "Co(CH3CH(CH3)NCHCNCH(CH3)CH3)(iPr-dad)*": "Co to 2 Co and 2 Si; N to 1 Co (×2); N to 1 Si (×2); C to 1 Si", "H*": "H to 1 Co and 1 Si"}, "along_the_path": {"before": {"eV_against_the_top_on_the_structures_mesh": -0.56, "parting_C41–H42_Å": 1.11, "bonded": "C to 1 Co; C to 1 Si"}, "top": {"eV_against_the_top_on_the_structures_mesh": 0.0, "parting_C41–H42_Å": 1.54, "bonded": "C to 1 Co; C to 1 Si; H to 1 Si"}, "after": {"eV_against_the_top_on_the_structures_mesh": -0.46, "parting_C41–H42_Å": 2.67, "bonded": "C to 1 Co; C to 1 Co and 1 Si; H to 1 Si"}}, "at_the_top": {"bonds_to_the_slab_Å": {"C39–Co(s)": [2.19], "C41–Si(s)": [1.94], "H42–Si(s)": [1.72]}, "own_bonds_Å": {"C2–C6": 1.53, "C6–C8": 1.53, "Co1–N12": 1.86, "C6–N12": 1.48, "N12–C13": 1.33, "C13–C15": 1.4, "Co1–N17": 1.85, "C15–N17": 1.34, "N17–C18": 1.48, "C18–C20": 1.53, "C18–C24": 1.53, "C28–C32": 1.52, "C32–C34": 1.53, "Co1–N38": 1.86, "C32–N38": 1.47, "N38–C39": 1.37, "C39–C41": 1.48, "Co1–N43": 1.89, "C41–N43": 1.35, "N43–C44": 1.46, "C44–H45": 1.15, "C44–C46": 1.53, "C44–C50": 1.52}, "bader_charge_e": -0.72, "bader_charges_e": {"Co1": 0.97, "C2": 0.02, "C6": 0.33, "C8": 0.02, "N12": -1.05, "C13": 0.47, "C15": 0.46, "N17": -1.04, "C18": 0.34, "C20": 0.02, "C24": 0.03, "C28": 0.02, "C32": 0.32, "C34": 0.02, "N38": -1.0, "C39": 0.27, "C41": -0.11, "N43": -1.05, "C44": 0.34, "C46": 0.01, "C50": 0.02}, "work_function_eV": {"clean": 5.1, "with_it": 3.77}, "d_band_centre_of_the_bonded_atoms_when_clean_eV": -1.16, "largest_move_of_a_slab_atom_Å": 0.28, "wavenumbers_cm-1": "1021i 35 42 48 64 67 73 75 84 92 97 100 116 131 139 146 155 163 186 200 214 221 225 242 245 250 254 263 269 274 279 307 311 334 353 362 375 395 398 409 428 440 465 489 509 523 535 542 563 589 599 624 682 687 739 806 820 826 843 857 860 882 894 901 907 910 923 924 929 930 937 944 977 1009 1043 1065 1085 1092 1097 1099 1101 1112 1119 1120 1130 1149 1158 1162 1164 1200 1215 1220 1247 1267 1269 1291 1303 1304 1320 1328 1340 1341 1344 1346 1346 1360 1364 1366 1367 1379 1418 1420 1421 1424 1425 1427 1431 1434 1435 1440 1442 1444 1450 1450 1453 1460 1465 1476 2385 2713 2871 2926 2928 2937 2938 2942 2945 2946 2947 2947 2959 2994 2994 3001 3003 3006 3007 3007 3010 3012 3014 3016 3021 3023 3025 3032 3034 3083 3118", "structure_Å": "Co1 0.00 0.00 3.90; C2 4.18 -0.25 4.39; H3 4.97 -0.41 3.64; H4 4.45 -0.82 5.29; H5 4.15 0.82 4.64; C6 2.84 -0.73 3.80; H7 2.69 -0.24 2.83; C8 2.87 -2.25 3.58; H9 3.00 -2.78 4.54; H10 3.70 -2.52 2.92; H11 1.94 -2.60 3.11; N12 1.67 -0.38 4.63; C13 1.67 -0.67 5.93; H14 2.56 -1.01 6.46; C15 0.40 -0.57 6.52; H16 0.22 -0.66 7.59; N17 -0.58 -0.34 5.64; C18 -1.96 -0.09 6.08; H19 -2.59 -0.78 5.49; C20 -2.22 -0.40 7.56; H21 -1.93 -1.43 7.82; H22 -3.29 -0.30 7.76; H23 -1.69 0.30 8.22; C24 -2.39 1.33 5.74; H25 -3.46 1.47 5.98; H26 -1.81 2.06 6.32; H27 -2.25 1.54 4.67; C28 2.22 2.62 3.70; H29 2.16 2.15 4.68; H30 2.89 2.04 3.05; H31 2.64 3.63 3.81; C32 0.84 2.74 3.07; H33 0.98 3.27 2.09; C34 -0.10 3.61 3.91; H35 -1.11 3.66 3.47; H36 -0.18 3.21 4.93; H37 0.30 4.63 3.96; N38 0.22 1.44 2.75; C39 -0.69 1.48 1.73; H40 -1.14 2.46 1.46; C41 -1.61 0.32 1.71; H42 -2.97 0.97 1.38; N43 -1.48 -0.45 2.81; C44 -2.17 -1.73 2.82; H45 -2.07 -2.13 1.75; C46 -3.68 -1.58 3.05; H47 -4.18 -2.55 2.87; H48 -4.11 -0.85 2.36; H49 -3.89 -1.26 4.08; C50 -1.53 -2.78 3.71; H51 -1.66 -2.57 4.78; H52 -1.99 -3.76 3.50; H53 -0.45 -2.87 3.50; Co(s) 0.61 0.70 0.15; Si(s) -1.53 -0.35 -0.11; Si(s) -3.89 1.44 0.01"}}, "notes": ["Co(iPr-dad)2* is taken as it lands from the gas, with no full bond from its Co to the slab. A form with one may be much lower, and may be the one in which it lands on another face.", "Whatever has over nine atoms other than H is in a wider cell than the rest. Each energy is taken against its own cell's clean slab.", "In RPBE the reactant lies above the free molecule at this structure, so that method's rates here mean little."], "run_times": ["a search for a fragment's poses with the learned potential PET-MAD (173 atoms): 3,213 s on 16 vCPUs (Intel Xeon).", "a search for a step's saddles with the learned potential PET-MAD (173 atoms): 3,198 s on 16 vCPUs (AMD EPYC).", "rev-vdW-DF2 search for a saddle and its ends in our DFT code, with the learned potential PET-MAD choosing the steps, 2 runs (173 atoms): 6,289 to 6,837 s each on 16 vCPUs (Intel Xeon).", "rev-vdW-DF2 relaxation of a slab in our DFT code (120 atoms): 55 s on 16 vCPUs (AMD EPYC).", "rev-vdW-DF2 single point on a slab in our DFT code, with a search for lower electronic states, 3 runs (120 to 173 atoms): 47 to 1,385 s each on 16 vCPUs (AMD EPYC, Intel Xeon).", "r²SCAN+rVV10 single point on a slab in our DFT code, with a search for lower electronic states, 2 runs (120 to 173 atoms): 257 to 498 s each on 16 vCPUs (AMD EPYC, Intel Xeon).", "optB88-vdW single point on a slab in our DFT code, with a search for lower electronic states, 2 runs (120 to 173 atoms): 98 to 238 s each on 16 vCPUs (AMD EPYC, Intel Xeon).", "RPBE single point on a slab in our DFT code, with a search for lower electronic states, 2 runs (120 to 173 atoms): 39 to 50 s each on 16 vCPUs (AMD EPYC).", "searches for saddles and their ends with a learned potential, and not DFT (173 atoms): 38 s on one shared H100.", "rev-vdW-DF2 force constants of an adsorbate by finite differences in our DFT code, 9 runs (173 atoms): 1,920 to 7,510 s each on 16 vCPUs (AMD EPYC, Intel Xeon)."]}